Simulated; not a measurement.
{"formula": "K2HfSnTe4", "space_group": "P2/m", "property": "Mössbauer parameters", "of": {"nucleus": "119Sn"}, "method": {"name": "r²SCAN+rVV10", "program": "dft", "known_error": "In our tests its isomer shifts missed 27 measured ones by 0.12 mm/s on average, and its splittings were typically a quarter off, and too large for tin(II)."}, "notes": ["The parameters are for atoms at rest. Velocities are for the γ ray of 23.87 keV. The splitting has the sign of eQVzz, for the excited level's tabulated quadrupole moment Q of −132 mb (Stone, IAEA, INDC(NDS)-0833, 2021).", "The isomer shift is against CaSnO₃ or SnO₂, from the density at the nucleus by a straight line that is fitted to the measured shifts of 27 sites. How well it ranks similar crystals hasn't been tested.", "Spin–orbit coupling is left out, which can move the gradients at and beside Hf, Sn and Te. In our tests it moved some heavy elements' by next to nothing, and Bi's in Bi₂Se₃ by over half."], "caution": "The crystal's structure or ground state is in some doubt; see the notes after the results.", "values": {"sites": {"Sn": {"isomer_shift_mm_per_s": 3.56, "quadrupole_splitting_mm_per_s": -0.17, "Vzz_1e21_V_per_m2": 2.09, "asymmetry": 0.21, "Vzz_axis": "towards a neighbouring Te"}}}, "structure": {"cell": {"a": 7.781, "b": 4.339, "c": 8.331, "beta": 106.48}, "sites": [["K", "1a", 0, 0, 0], ["K", "1e", 0.5, 0.5, 0], ["Hf", "1f", 0, 0.5, 0.5], ["Sn", "1g", 0.5, 0, 0.5], ["Te", "2m", 0.2165, 0, 0.6992], ["Te", "2n", 0.2415, 0.5, 0.2942]], "relaxed_in": "r²SCAN+rVV10", "starting_structure": "a calculated one from the Alexandria database"}, "ground_state": {"method": "r²SCAN+rVV10", "program": "dft", "energy_above_hull_meV_per_atom": 0, "magnetic_order": "none"}, "notes_on_the_results": {"notes": ["By Löwdin's projections, Sn's valence shell holds 1.88 s and 1.92 p electrons, of which the p orbital along the axis of Vzz holds 0.62 electrons, and the two across it 0.65 each on average. These counts move charge from anions to cations, so they compare only between sites with like neighbours, and to about 0.03 electron. In our tests an imbalance of under 0.2 electron followed the gradient poorly. In a few test crystals an s electron was worth about +3.6 mm/s of shift, and a p electron −0.4.", "The remaining notes are on the crystal's structure and ground state.", "In r²SCAN+rVV10, a gap as narrow as this crystal's is often half the real one, or less."]}, "run_times": {"this_property": ["r²SCAN+rVV10 single point with electric field gradients (8 atoms, 320 k-points): 12 s on 16 vCPUs (Intel Xeon).", "r²SCAN+rVV10 single point (8 atoms, 320 k-points): 16 s on 16 vCPUs (Intel Xeon).", "Together these used 7.5 vCPU-minutes."]}}